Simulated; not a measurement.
{"formula": "Ca2ScPt3Ge4", "space_group": "P-4m2", "property": "plasma frequency and Fermi velocity", "method": {"name": "r²SCAN", "program": "The DFT code and BoltzTraP2 26.3.1", "known_error": "In our tests on 28 metals, its plasma frequencies missed the measured ones by 13% in the median and were mostly too high, most of all in the magnets Fe and FeSn, at 1.7 and 2.6 times the measured."}, "notes": ["BoltzTraP2 interpolated the bands from 270 irreducible k-points. The sums over the Fermi surface are at 300 K, without spin–orbit coupling. The plasma frequency is Drude's, unscreened. All electrons are taken to have one mean free path λ, which isn't calculated. Correlations that make electrons heavier are left out."], "values": {"plasma_frequency_eV": 4.12, "rms_fermi_velocity_1e5_m_per_s": 5.19, "resistivity_times_mean_free_path_1e-16_ohm_m2": 15.7, "lowest_plasma_frequency_eV": 3.12, "highest_plasma_frequency_eV": 4.53, "resistivity_times_mean_free_path_along_best_axis_1e-16_ohm_m2": 13.2, "resistivity_times_mean_free_path_along_worst_axis_1e-16_ohm_m2": 25.6}, "structure": {"cell": {"a": 4.216, "c": 11.002}, "sites": [["Ca", "2g", 0, 0.5, 0.2558], ["Sc", "1a", 0, 0, 0], ["Pt", "1b", 0.5, 0.5, 0], ["Pt", "2g", 0, 0.5, 0.6225], ["Ge", "1c", 0.5, 0.5, 0.5], ["Ge", "1d", 0, 0, 0.5], ["Ge", "2g", 0, 0.5, 0.8483]], "relaxed_in": "r²SCAN", "starting_structure": "a calculated one from the Alexandria database"}, "ground_state": {"method": "r²SCAN", "program": "dft", "energy_above_hull_meV_per_atom": 105, "magnetic_order": "none"}, "notes_on_the_results": {"notes": ["The plasma frequency is 4.53 eV in the ab plane and 3.12 along c, with a root mean square of 4.12. On their own k-mesh, these sums have 0.47 states per eV and atom at the Fermi level.", "The resistivity times λ is 13.2 × 10⁻¹⁶ Ω m² in the ab plane and 25.6 along c, with a harmonic mean of 15.7."]}, "run_times": {"this_property": ["r²SCAN single point with band energies (10 atoms, 256 k-points, bands at 50 k-points): 20 s on 4 vCPUs (AMD EPYC).", "r²SCAN single point with band energies, 4 runs (10 atoms, 256 k-points): from 15 s (bands at 115 k-points) to 44 s (bands at 320 k-points) on 16 vCPUs (Intel Xeon), summing to 2.1 min.", "BoltzTraP2, band interpolation and Boltzmann transport, 3 runs (10 atoms, 7 bands): from 3 s (50 irreducible k-points) to 5 s (270 irreducible k-points) on 4 vCPUs (Intel Xeon), summing to 12 s.", "Together these used 36 vCPU-minutes."]}}